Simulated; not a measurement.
{"formula": "La2Re3B7", "space_group": "Pcca", "property": "optical response and colour of a metal", "method": {"name": "r²SCAN", "program": "dft", "known_error": "In our tests on 21 metals, its reflectance near 633 nm missed the measured one by 4 percentage points in the median, but by 19 to 28 in copper, TiN and AuAl₂, and in an earlier test by 38 in VN."}, "notes": ["The spectrum is that of independent particles, without local fields or spin–orbit coupling. The free electrons' damping isn't calculated, but taken as 0.1 eV. The transitions between bands are smeared by 0.1 eV, and their lifetimes, which would smooth peaks and dips, are left out.", "A reflectance is a flat surface's at normal incidence, and the colour is that of its mirror reflection in daylight. They and ε are means over polarisations. The film is free-standing and has that mean ε, and the sunlight is AM1.5G. The sphere is far smaller than the wavelength, and a value for a range is a mean over photon energy.", "r²SCAN misplaces the f levels of La, so the transitions from or to them are unreliable.", "The lowest plasmon is taken as the first energy at which ε₁ rises through zero with an ε₂ under 2, or under 5 if that zero is sharp. The strongest peak of energy loss can lie far higher. Over 8 eV ε₁ often grazes zero, so the plasmon can be many eV wide, and another zero could have counted. Its energy hasn't been tested against measurement."], "values": {"unscreened_plasma_energy_of_free_electrons_eV": 1.46, "least_unscreened_plasma_energy_over_polarisations_eV": 1.34, "polarisation_of_plasmon_and_onset": "along c", "lowest_plasmon_eV": 17.66, "interband_onset_eV": null, "reflectance_percent": {"450 nm": 48, "550 nm": 49, "633 nm": 52, "650 nm": 51}, "permittivity_at_633_nm": {"ε1": 7.2, "ε2": 22}, "interband_ε2": {"0.5 eV": 35, "0.75 eV": 31, "1 eV": 27, "1.25 eV": 26, "1.5 eV": 25, "2 eV": 22, "3 eV": 15, "5 eV": 11}, "colour_CIELAB": {"L*": 76, "a*": 2, "b*": 2, "C*": 3}, "sunlight_absorbed_by_an_opaque_piece_percent": 49, "daylight_through_a_10_nm_film_percent": 23, "width_of_hyperbolic_range_eV": 0.0, "absorption_of_a_small_sphere_in_water_um2_per_um3": {"400 to 700 nm": 12, "700 to 1350 nm": 4.0}, "mean_interband_ε2_from_800_to_2500_nm": 28}, "structure": {"cell": {"a": 7.678, "b": 6.785, "c": 11.658}, "sites": [["La", "8f", 0.1764, 0.2363, 0.1779], ["Re", "4d", 0.25, 0, 0.4321], ["Re", "8f", 0.0909, 0.3948, 0.9195], ["B", "4c", 0, 0.6328, 0.25], ["B", "8f", 0.0328, 0.1043, 0.5406], ["B", "8f", 0.0402, 0.1236, 0.8171], ["B", "8f", 0.1291, 0.3032, 0.4615]], "relaxed_in": "r²SCAN", "starting_structure": "a measured one from the Crystallography Open Database"}, "ground_state": {"method": "r²SCAN", "program": "dft", "energy_above_hull_meV_per_atom": 0, "magnetic_order": "none"}, "notes_on_the_results": {"notes": ["The free electrons' plasma energy is 1.46 eV (1.5 along a, 1.3 along b and 1.5 along c). The plasmon is given for light polarised along c, where the crystal conducts best. That polarisation's ε₁ first rises through zero at 0.28 eV, but with an ε₂ of 83 that is too damped to count as a plasmon. The lowest zero that is sharp, or has little loss, is the plasmon at 17.66 eV.", "For light polarised along c, the ε₂ of the transitions between bands is already over 1 at 0.3 eV, the lowest energy that is looked at, so no onset is given. A clear window, in which it stays under 1 just above the plasmon, is looked for only where the plasmon lies under 5 eV.", "At 633 nm, depending on the polarisation, it reflects 51% along a, 48% along b and 57% along c, a contrast of 9 points.", "The absorption of a small sphere of it in water has no strong, clear peak between 0.5 and 5 eV, but rises to 41 μm² per μm³ by 5 eV. The sphere's plasmon needs ε₁ near −3.5 and a small ε₂.", "From 5.75 eV to 6.38 eV, ε₁ is negative for one polarisation and positive for another. But to count as hyperbolic it has to be larger in size than ε₂ in both, and no such range is 0.05 eV wide. Within that stretch it comes nearest at 6.27 eV, where ε is 0.85 + 11i along a, −0.77 + 9.6i along b and −0.49 + 9.1i along c."]}, "run_times": {"this_property": ["r²SCAN single point with independent-particle optics (48 atoms, 96 k-points, 525 bands, k·p interpolation between the k-points): 4.7 min on 16 vCPUs (AMD EPYC)."]}}